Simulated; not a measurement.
{"formula": "LiBaHoS3", "space_group": "Cmcm", "property": "effective masses", "method": {"name": "r²SCAN without spin–orbit coupling or phonons, as the bare bands' conductivity masses, averaged over each edge's carriers at 300 K", "program": "Our DFT code and BoltzTraP2 26.3.1", "known_error": "We have no test with 4f electrons in the core, and in our tests against HSE06 with spin–orbit coupling, r²SCAN's mean masses were 8% off for the electrons of 12 semiconductors and 13% off for the holes of nine, which were mostly too light."}, "notes": ["A carrier's mass is the harmonic mean over directions.", "The distance to the next band is the least at one k-point, among the states within 0.1 eV of the edge.", "Real 4f levels, which are left out, can lie within the gap, and then take the place of a band edge.", "Coordinates of k are in the reciprocal axes of the conventional cell.", "The remaining notes are on the crystal's structure and ground state.", "Ho is calculated as trivalent, with its 4f electrons held in the core, so their moment and levels are left out. Its PAW file is pslibrary's, regenerated with an added f projector that was set by agreement with VASP.", "The gap in r²SCAN is usually too narrow, but the 4f levels that are left out, above all Pr's and Tb's, can really lie inside a wide gap, and make the real one narrower still."], "values": {"electron_mass_mₑ": 0.49, "electron_masses_by_direction_mₑ": {"along a": 0.31, "along b": 0.59, "along c": 0.81}, "electron_density_of_states_mass_mₑ": 0.52, "effective_density_of_conduction_states_at_300_K_per_cm3": 9.4e+18, "conduction_bottom_at": "zone-boundary point k = (0, 1, 0)", "distance_to_the_next_conduction_band_eV": 0.68, "hole_mass_mₑ": 0.99, "hole_masses_by_direction_mₑ": {"along c": 0.66, "along a": 1.3, "along b": 1.3}, "hole_density_of_states_mass_mₑ": 1.4, "effective_density_of_valence_states_at_300_K_per_cm3": 4.1e+19, "valence_top_at": "Γ", "distance_to_the_next_valence_band_eV": 0.0}, "structure": {"cell": {"a": 4.076, "b": 13.5, "c": 10.237}, "sites": [["Li", "4c", 0, 0.4705, 0.25], ["Ba", "4c", 0, 0.7446, 0.25], ["Ho", "4a", 0, 0, 0], ["S", "4c", 0, 0.0653, 0.25], ["S", "8f", 0, 0.3704, 0.0599]], "relaxed_in": "r²SCAN", "starting_structure": "a calculated one from the Open Quantum Materials Database"}, "ground_state": {"method": "r²SCAN", "program": "our DFT code", "energy_above_hull_meV_per_atom": 0, "magnetic_order_without_4f_moments": "none"}, "notes_on_the_results": {"notes": ["The remaining notes are on the crystal's structure and ground state.", "The crystal's relaxation began in space group Pnma with 24 atoms in the primitive cell, and ended within 0.03 Å of the higher symmetry of space group Cmcm."]}, "run_times": {"this_property": ["Our DFT code, r²SCAN single point with band energies (12 atoms, 48 k-points, bands at 48 k-points): 24 s on 4 vCPUs (Intel Xeon).", "Our DFT code, r²SCAN single point with band energies, 5 runs (12 atoms, 48 k-points): from 11 s (bands at 162 k-points) to 20 s (bands at 320 k-points) on 16 vCPUs (Intel Xeon), summing to 73 s.", "BoltzTraP2, band interpolation and Boltzmann transport (12 atoms, 7 bands, 669 irreducible k-points): 14 s on 4 vCPUs (AMD EPYC).", "Together these used 22 vCPU-minutes."]}}